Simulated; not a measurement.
{"formula": "Pd4CuZn8", "space_group": "Pmm2", "property": "orbital make-up of the electronic states", "method": {"name": "r²SCAN, with Löwdin's projections of the states", "program": "our DFT code", "known_error": "In our tests on 61 crystals, our DFT code and VASP agreed within 0.05 eV on a centre and 1 point on a share nine times in ten, but another choice of orbitals often changes a share by 10 to 60% of itself, and typically moves a centre by 0.1 eV, or by 0.3 for an early metal's d and 0.7 for a metal's p."}, "notes": ["Our DFT code projects the states on free atoms' orbitals, made orthogonal by Löwdin's method, and our own script averages over energy, so counts and shares are approximate.", "A shell's centre is the mean energy of the middle 80% of its filled states, over all its element's atoms, and its marks are the means around their 10% and 90% points. Its count includes its share of the bonds, so a formally empty shell has one too.", "In our tests against measurement (in arXiv:1505.05245 and arXiv:2007.11150), r²SCAN put the d states of Zn and Cd 1.6 to 3.2 eV too high.", "Energies are from the Fermi level, and states are counted down to −12 eV, or −17 for Zn 3d. A shell may have gaps between its marks, so its centre is a mean and needn't be a level. Weight in a distant band can pull a mark far out, and the centre too.", "Densities of states are of both spins, and are converged to about 5%, except beside narrow peaks and in dips. Those at the Fermi level are averaged over about 0.1 eV, so beside a steep edge they take in its tail."], "caution": "Some of these results are doubtful; see the notes after them.", "values": {"filled_shells": {"Pd 4d": {"electrons_per_atom": 9.6, "centre_eV": -3.37, "lower_mark_eV": -5.5, "upper_mark_eV": -2.0}, "Cu 3d": {"electrons_per_atom": 9.8, "centre_eV": -3.13, "lower_mark_eV": -4.3, "upper_mark_eV": -2.1}, "Zn 3d": {"electrons_per_atom": 10.0, "centre_eV": -7.62, "lower_mark_eV": -8.2, "upper_mark_eV": -7.0}}, "states_at_the_fermi_level_per_eV_per_atom": 0.25, "mean_states_per_eV_per_atom_in_ranges_from_the_fermi_level": {"−1.5 to 0 eV": 0.31, "−0.3 to 0 eV": 0.27, "0 to 0.3 eV": 0.28, "0 to 1.5 eV": 0.27}, "shares_at_the_fermi_level_percent": {"Pd 4d": 20, "Cu 3d": 2, "Zn 3d": 1, "the rest": 77}, "states_at_the_fermi_level_per_eV_per_atom_of_its_element": {"Pd 4d": 0.16, "Cu 3d": 0.069, "Zn 3d": 0.006}}, "structure": {"cell": {"a": 2.78, "b": 4.277, "c": 15.582}, "sites": [["Pd", "1a", 0, 0, 0], ["Pd", "1b", 0, 0.5, 0.1817], ["Pd", "1c", 0.5, 0, 0.4301], ["Pd", "1d", 0.5, 0.5, 0.6417], ["Cu", "1a", 0, 0, 0.7264], ["Zn", "1a", 0, 0, 0.2851], ["Zn", "1a", 0, 0, 0.5762], ["Zn", "1b", 0, 0.5, 0.4865], ["Zn", "1b", 0, 0.5, 0.7944], ["Zn", "1c", 0.5, 0, 0.1396], ["Zn", "1c", 0.5, 0, 0.8621], ["Zn", "1d", 0.5, 0.5, 0.0223], ["Zn", "1d", 0.5, 0.5, 0.3306]], "relaxed_in": "r²SCAN", "starting_structure": "a calculated one from the Alexandria database"}, "ground_state": {"method": "r²SCAN", "program": "our DFT code", "energy_above_hull_meV_per_atom": 88, "magnetic_order": "none"}, "notes_on_the_results": {"notes": ["Within 1.5 eV of the Fermi level the density of states, per eV and atom and averaged over about 0.1 eV, is highest (0.39) at the lower end of that range. Within 1.5 eV of the Fermi level it is lowest (0.23) at the upper end of that range.", "The rest of the states lies in shells that aren't named, such as most elements' outer s, or in no orbital, as between the atoms. At the Fermi level it is so large that the named shells are a poor description. Most metals' empty p shells aren't projected on, so their neighbours' counts and shares take in part of that weight."]}, "run_times": {"this_property": ["Our DFT code, r²SCAN single point with density of states (13 atoms, 312 k-points, 1,800-point k-mesh for the density of states): 47 s on 16 vCPUs (AMD EPYC)."]}}